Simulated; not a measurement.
{"formula": "Cu2AgAu8", "space_group": "Cmmm", "property": "orbital make-up of the electronic states", "method": {"name": "r²SCAN, with Löwdin's projections of the states", "program": "our DFT code", "known_error": "In our tests on 61 crystals, our DFT code and VASP agreed within 0.05 eV on a centre and 1 point on a share nine times in ten, but another choice of orbitals often changes a share by 10 to 60% of itself, and typically moves a centre by 0.1 eV, or by 0.3 for an early metal's d and 0.7 for a metal's p."}, "notes": ["Our DFT code projects the states on free atoms' orbitals, made orthogonal by Löwdin's method, and our own script averages over energy, so counts and shares are approximate.", "A shell's centre is the mean energy of the middle 80% of its filled states, over all its element's atoms, and its marks are the means around their 10% and 90% points. Its count includes its share of the bonds, so a formally empty shell has one too.", "Energies are from the Fermi level, and states are counted down to −12 eV. A shell may have gaps between its marks, so its centre is a mean and needn't be a level. Weight in a distant band can pull a mark far out, and the centre too.", "Densities of states are of both spins, and are converged to about 5%, except beside narrow peaks and in dips. Those at the Fermi level are averaged over about 0.1 eV, so beside a steep edge they take in its tail.", "These states are calculated without spin–orbit coupling, which would split Au 5d."], "caution": "Some of these results are doubtful; see the notes after them.", "structure": {"cell": {"a": 8.264, "b": 10.964, "c": 4.149}, "sites": [["Cu", "4i", 0, 0.1115, 0], ["Ag", "2c", 0.5, 0, 0.5], ["Au", "4h", 0.1649, 0, 0.5], ["Au", "4j", 0, 0.2453, 0.5], ["Au", "8p", 0.1763, 0.3648, 0]], "relaxed_in": "r²SCAN", "starting_structure": "a calculated one from the Alexandria database"}, "values": {"filled_shells": {"Cu 3d": {"electrons_per_atom": 9.8, "centre_eV": -2.51, "lower_mark_eV": -4.4, "upper_mark_eV": -1.7}, "Ag 4d": {"electrons_per_atom": 9.9, "centre_eV": -4.53, "lower_mark_eV": -6.3, "upper_mark_eV": -2.6}, "Au 5d": {"electrons_per_atom": 9.8, "centre_eV": -4.21, "lower_mark_eV": -6.1, "upper_mark_eV": -2.2}}, "states_at_the_fermi_level_per_eV_per_atom": 0.24, "mean_states_per_eV_per_atom_in_ranges_from_the_fermi_level": {"−1.5 to 0 eV": 0.3, "−0.3 to 0 eV": 0.27, "0 to 0.3 eV": 0.23, "0 to 1.5 eV": 0.27}, "shares_at_the_fermi_level_percent": {"Au 5d": 20, "Cu 3d": 8, "Ag 4d": 2, "the rest": 70}, "states_at_the_fermi_level_per_eV_per_atom_of_its_element": {"Cu 3d": 0.1, "Ag 4d": 0.049, "Au 5d": 0.067}}, "ground_state": {"method": "r²SCAN", "program": "our DFT code", "energy_above_hull_meV_per_atom": 65, "magnetic_order": "none"}, "notes_on_the_results": {"notes": ["Within 1.5 eV of the Fermi level the density of states, per eV and atom and averaged over about 0.1 eV, is highest (0.71) at the lower end of that range. Within 1.5 eV of the Fermi level it is lowest (0.22) at +0.10 eV.", "The rest of the states lies in shells that aren't named, such as most elements' outer s, or in no orbital, as between the atoms. At the Fermi level it is so large that the named shells are a poor description. Most metals' empty p shells aren't projected on, so their neighbours' counts and shares take in part of that weight."]}, "run_times": {"this_property": ["Our DFT code, r²SCAN single point with density of states (11 atoms, 324 k-points, 1,600-point k-mesh for the density of states): 61 s on 16 vCPUs (Intel Xeon)."]}}